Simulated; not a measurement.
{"formula": "Sc4Te5Se", "space_group": "C2/m", "property": "surface energy and work function", "of": {"face": "(0 0 1)", "termination": "half a plane of Te, with Te at 1.33 Å and Sc at 2.01 Å beneath it as cut"}, "method": {"name": "r²SCAN+rVV10 on a slab", "program": "dft", "known_error": "In our r²SCAN tests, work functions were 0.2 eV too low on average and up to 0.7 (37 faces of 16 crystals), and five elements' mean surface energies within 21% of measurement; compounds' are untested."}, "notes": ["The surface stress is rough: in our test on one face of a metal, it went from 0.8 to 1.9 N/m with the mesh and the thickness.", "The cut leaves half of one plane on each side, and a face that ends in a whole plane can have very different values.", "The cut breaks 5.6 Sc–Te (2.89 Å) bonds per nm², for the two new faces together.", "The slab is bare and stoichiometric. A learned potential (PET-OMat) chose its cut and starting positions, from which r²SCAN+rVV10 relaxed it. A reconstruction may have been missed, and no other thickness was tried.", "The values leave out spin–orbit coupling."], "structure": {"cell": {"a": 17.683, "b": 4.023, "c": 8.208, "beta": 102.94}, "sites": [["Sc", "4i", 0.1662, 0, 0.5882], ["Sc", "4i", 0.4974, 0, 0.2512], ["Te", "2a", 0, 0, 0], ["Te", "4i", 0.335, 0, 0.6698], ["Te", "4i", 0.3349, 0, 0.1662], ["Se", "2c", 0, 0, 0.5]], "relaxed_in": "r²SCAN+rVV10", "starting_structure": "a calculated one from the Alexandria database", "slab": {"atoms": 40, "thickness_A": 16.0, "surface_cell": {"a": 8.05, "b": 9.07, "gamma": 77.2}}}, "values": {"surface_energy_J_per_m2": 0.45, "work_function_eV": 5.44, "tensile_surface_stress_averaged_over_directions_N_per_m": -0.1, "outer_atoms_move_out_from_slab_middle_A": {"Te": -0.13}}, "ground_state": {"method": "r²SCAN+rVV10", "program": "dft", "energy_above_hull_meV_per_atom": 90, "magnetic_order": "none"}, "run_times": {"this_property": ["The learned potential PET-OMat, first guess at the structure, which DFT may not use (10 atoms): 10 s on 4 vCPUs (AMD EPYC).", "The learned potential PET-OMat, screening and relaxations of candidate slabs, 3 runs (at most 112 atoms): from 63 s (1 face) to 5.3 min (17 faces) on 16 vCPUs (AMD EPYC), summing to 7.7 min.", "r²SCAN+rVV10 relaxation in a fixed cell (20 atoms, 45 k-points, cell with vacuum, 4 steps): 60 s on 4 vCPUs (AMD EPYC 9R45).", "r²SCAN+rVV10 relaxation in a fixed cell (40 atoms, 20 k-points, cell with vacuum, 4 steps): 71 s on 16 vCPUs (AMD EPYC).", "r²SCAN+rVV10 relaxation in a fixed cell (40 atoms, 20 k-points, cell with vacuum, 4 steps): 5 s on one H100 GPU.", "r²SCAN+rVV10 single point, 2 runs: 2.7 min (10 atoms, 784 k-points) and 3.6 min (20 atoms, 98 k-points, cell with vacuum) on 4 vCPUs (Intel Xeon).", "r²SCAN+rVV10 single point, 3 runs: from 47 s (20 atoms, 350 k-points) to 85 s (40 atoms, 35 k-points, cell with vacuum) on 16 vCPUs (AMD EPYC), summing to 3.6 min.", "r²SCAN+rVV10 single point (20 atoms, 378 k-points): 6 s on one H100 GPU.", "Together these used 3.8 vCPU-hours and 11 s of an H100.", "These runs were for 3 cuts of its faces together."]}}